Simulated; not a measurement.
{"formula": "PbMo2O5(SeO3)2", "space_group": "P-1", "property": "electric field gradients and quadrupole couplings", "method": {"name": "r²SCAN+rVV10", "program": "dft", "known_error": "In our tests on 74 crystals, 83 quadrupole couplings of various elements lay typically 10% from the measured ones, and within 25% four times in five, though small ones can be far off."}, "notes": ["The gradients are for atoms at rest. Vzz is the tensor's principal value of largest size. A coupling is the size of eQVzz/h, for the isotope's tabulated quadrupole moment Q (Stone, IAEA, INDC(NDS)-0833, 2021). A site's number counts its element's sites in the structure's order.", "Spin–orbit coupling is left out, which can move the gradients at and beside Pb. In our tests it moved some heavy elements' by next to nothing, and Bi's in Bi₂Se₃ by over half.", "We haven't compared a gradient at Pb with measurement, so the known error doesn't cover it.", "The remaining notes are on the crystal's structure and ground state.", "The gap in r²SCAN+rVV10 is typically 20 to 30% too narrow, by our tests."], "caution": "Some of these results are doubtful; see the notes after them.", "values": {"sites": {"Pb": {"Vzz_1e21_V_per_m2": -12.7, "asymmetry": 0.52}, "Mo1": {"Vzz_1e21_V_per_m2": -7.28, "asymmetry": 0.64, "isotope": "95Mo", "quadrupole_coupling_size_MHz": 3.87, "highest_NQR_line_MHz": 1.09}, "Mo2": {"Vzz_1e21_V_per_m2": -8.54, "asymmetry": 0.5, "isotope": "95Mo", "quadrupole_coupling_size_MHz": 4.54, "highest_NQR_line_MHz": 1.31}, "Se1": {"Vzz_1e21_V_per_m2": -36.7, "asymmetry": 0.2}, "Se2": {"Vzz_1e21_V_per_m2": -35.9, "asymmetry": 0.2}, "O1": {"Vzz_1e21_V_per_m2": 12.5, "asymmetry": 0.55, "Vzz_axis": "towards a neighbouring Se", "isotope": "17O", "quadrupole_coupling_size_MHz": 7.74, "highest_NQR_line_MHz": 2.21}, "O2": {"Vzz_1e21_V_per_m2": 12.9, "asymmetry": 0.47, "Vzz_axis": "towards a neighbouring Se", "isotope": "17O", "quadrupole_coupling_size_MHz": 7.97, "highest_NQR_line_MHz": 2.3}, "O3": {"Vzz_1e21_V_per_m2": 12.9, "asymmetry": 0.46, "Vzz_axis": "towards a neighbouring Se", "isotope": "17O", "quadrupole_coupling_size_MHz": 7.95, "highest_NQR_line_MHz": 2.3}, "O4": {"Vzz_1e21_V_per_m2": 13.1, "asymmetry": 0.4, "Vzz_axis": "towards a neighbouring Se", "isotope": "17O", "quadrupole_coupling_size_MHz": 8.09, "highest_NQR_line_MHz": 2.36}, "O5": {"Vzz_1e21_V_per_m2": 14.0, "asymmetry": 0.29, "Vzz_axis": "towards a neighbouring Se", "isotope": "17O", "quadrupole_coupling_size_MHz": 8.68, "highest_NQR_line_MHz": 2.56}, "O6": {"Vzz_1e21_V_per_m2": 13.9, "asymmetry": 0.29, "Vzz_axis": "towards a neighbouring Se", "isotope": "17O", "quadrupole_coupling_size_MHz": 8.62, "highest_NQR_line_MHz": 2.55}, "O7": {"Vzz_1e21_V_per_m2": 4.99, "asymmetry": 0.48, "Vzz_axis": "towards a neighbouring Mo", "isotope": "17O", "quadrupole_coupling_size_MHz": 3.09, "highest_NQR_line_MHz": 0.89}, "O8": {"Vzz_1e21_V_per_m2": -2.52, "asymmetry": 0.95, "Vzz_axis": "at 49° to its shortest bond (to Mo)", "isotope": "17O", "quadrupole_coupling_size_MHz": 1.56, "highest_NQR_line_MHz": 0.415}, "O9": {"Vzz_1e21_V_per_m2": -2.66, "asymmetry": 0.85, "Vzz_axis": "at 59° to its shortest bond (to Mo)", "isotope": "17O", "quadrupole_coupling_size_MHz": 1.65, "highest_NQR_line_MHz": 0.447}, "O10": {"Vzz_1e21_V_per_m2": 4.74, "asymmetry": 0.7, "Vzz_axis": "at 77° to its shortest bond (to Mo)", "isotope": "17O", "quadrupole_coupling_size_MHz": 2.93, "highest_NQR_line_MHz": 0.815}, "O11": {"Vzz_1e21_V_per_m2": 4.3, "asymmetry": 0.7, "Vzz_axis": "at 72° to its shortest bond (to Mo)", "isotope": "17O", "quadrupole_coupling_size_MHz": 2.66, "highest_NQR_line_MHz": 0.74}}}, "structure": {"cell": {"a": 7.771, "b": 8.207, "c": 8.835, "alpha": 83.03, "beta": 64.94, "gamma": 66.02}, "sites": [["Pb", "2i", 0.0826, 0.2223, 0.4711], ["Mo", "2i", 0.2259, 0.9652, 0.0466], ["Mo", "2i", 0.2331, 0.3721, 0.8038], ["Se", "2i", 0.2545, 0.5534, 0.1451], ["Se", "2i", 0.2686, 0.767, 0.6843], ["O", "2i", 0.0966, 0.5218, 0.0675], ["O", "2i", 0.105, 0.9036, 0.8692], ["O", "2i", 0.1181, 0.7823, 0.1911], ["O", "2i", 0.1393, 0.6276, 0.7197], ["O", "2i", 0.167, 0.4921, 0.3409], ["O", "2i", 0.1862, 0.889, 0.5458], ["O", "2i", 0.2347, 0.1685, 0.9246], ["O", "2i", 0.2704, 0.0201, 0.2031], ["O", "2i", 0.2879, 0.2798, 0.6161], ["O", "2i", 0.4522, 0.7993, 0.9225], ["O", "2i", 0.4551, 0.3883, 0.7818]], "relaxed_in": "r²SCAN+rVV10", "starting_structure": "a measured one from the Crystallography Open Database"}, "ground_state": {"method": "r²SCAN+rVV10", "program": "dft", "energy_above_hull_meV_per_atom": 3, "magnetic_order": "none"}, "notes_on_the_results": {"notes": ["By Löwdin's projections, O4's p orbital along the axis of Vzz holds 1.40 electrons, and the two across it 1.76 each on average; O5's p orbital along the axis of Vzz holds 1.38 electrons, and the two across it 1.77 each on average; O6's p orbital along the axis of Vzz holds 1.38 electrons, and the two across it 1.77 each on average. These counts move charge from anions to cations, so they compare only between sites with like neighbours, and to about 0.03 electron. In our tests such counts followed large changes of a gradient, but not always those of about 10%.", "Where the asymmetry is near 1, Vzz's sign and axis say little."]}, "run_times": {"this_property": ["r²SCAN+rVV10 single point with electric field gradients (32 atoms, 100 k-points): 29 s on 16 vCPUs (AMD EPYC).", "r²SCAN+rVV10 single point (32 atoms, 100 k-points): 44 s on 16 vCPUs (AMD EPYC).", "Together these used 19 vCPU-minutes."]}}